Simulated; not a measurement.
{"material": "Al0.75Sc0.25N with Y on 2.08% of the cation sites, stress-free", "series": ["Al0.75Sc0.25N with 1 X on cation sites, in a cell of 48 formula units, stress-free: the element X changes", "Wurtzites with 1 Y on cation sites, in a cell of 48 formula units, stress-free: the host changes", "Al0.75Sc0.25N with n Y on cation sites, in a cell of 48 formula units, stress-free: the number n changes"], "method": "Plane-wave PAW DFT in our DFT code, with static nuclei, in a neutral periodic cell of 48 formula units, Al35Sc12YN48. Structures were searched with the learned potential PET-MAD, which also proposed the steps, and relaxed on r²SCAN+rVV10's forces at the k-point (¼, ¼, ¼). Values in r²SCAN, PBEsol and LDA are each relaxed again in that functional, on its own lattice, and HSE06's are single points on the r²SCAN+rVV10 structures. Energies, gaps and charges are taken on four k-points that include Γ, after a search for lower electronic states, which also tries spin in the main method, and in the others if the gap is narrow. A gap is between the last filled and the first empty level there, a defect's included. The smooth cutoff is centred at 570 eV, or 510 eV in HSE06. The cell's size and c/a are free, and it keeps its hexagonal shape. The cations are in one fixed quasi-random arrangement. Coordinations are Hoppe's effective ones, with their weighted bond lengths. The dopants' and vacancies' sites aren't searched again in the reversed state, so it can differ in energy. Uniform reversal is a climbing elastic band on which the columns of atoms along c are held in step. The atoms are otherwise free. A barrier is its top over the starting state. That top wasn't tested for a second unstable direction, so a lower way may lie beside it. The polarisation is half the charge that a reversal moves along c, by Berry phases. Those phases, and the images' and the reversed state's energies, are at (¼, ¼, ¼). The steepest slope is the field along c at which the band's own path would run downhill throughout. Nothing is relaxed in a field, so it only estimates the intrinsic coercive field. Real films switch by nuclei and moving walls, at lower fields. The free path holds no atoms, and its barrier depends on the cell's size. It was searched with PET-MAD, on which its way between the saddles rests. The other methods have only the saddle that is highest in the main one.", "known_errors": ["The checks against measurements give mean differences, for r²SCAN+rVV10 unless another method is named. Our marks were set beforehand. A value's is in brackets, and changes between compositions or stresses have to be within 50% of their size, with 80% going the right way.", "The polarisation, against the remanent one of AlScN, AlBN, AlYN, AlGdN, GaScN and ZnMgO films: 7% off on 15 values (mark 10%); the changes are 37% off; 6 of 6 go the right way. This met our marks.", "The steepest slope of a uniform reversal's energy against its polarisation, in stress-free cells, against alloy films' coercive fields: 4.0 times as large on 9 values (mark 50%). This missed our marks. In clamped AlScN it's 6 times. Films switch by nuclei and moving walls.", "That slope's relative changes, against those of coercive fields: the changes are 39% off; 12 of 14 go the right way. This met our marks.", "Barriers have no measured values. Other dopants weren't checked, nor the effects of vacancies.", "VASP's r²SCAN+rVV10 differs by 1% on 6 barriers (of 228 meV per formula unit on average).", "In undoped crystals, on 24 barriers (of 409 meV per formula unit on average), the differences from the RPA are 3% for r²SCAN+rVV10, 4% for r²SCAN, 8% for PBEsol, 4% for LDA and 2% for HSE06.", "The free path is searched twice, the second time harder, and the lower sound one is kept. ", "Our DFT code warns that the Berry phases' mesh is coarse, but 2×2×4 k-points changed 7 polarisations by 0.2% at most.", "Another quasi-random arrangement of the dopants changed 12 uniform barriers by 4% on average, and 19 meV per formula unit at most."], "starting_state": {"r²SCAN+rVV10": {"a_A": 3.233, "c_A": 5.016, "c_over_a": 1.552, "mean_u": 0.3911, "least_and_most_buckling_of_a_column_A": [0.34, 0.63], "volume_per_cation_site_A3": 22.7, "by_element": {"Al": {"coordination": 4.0, "bond_A": 1.904, "bader_charge_e": 2.49}, "Sc": {"coordination": 4.0, "bond_A": 2.075, "bader_charge_e": 1.88}, "Y": {"coordination": 4.0, "bond_A": 2.187, "bader_charge_e": 1.95}, "N": {"coordination": 3.8, "bond_A": 1.935, "bader_charge_e": -2.33}}}, "gap_eV": {"r²SCAN+rVV10": 3.91, "HSE06": 4.76}}, "uniform_reversal": {"by the layered hexagonal structure": {"motion": "Each buckled layer flattens, and buckles the other way.", "barrier_meV_per_formula_unit": {"r²SCAN+rVV10": 122.8, "r²SCAN": 132.0, "PBEsol": 89.4, "LDA": 84.3, "HSE06": 120.2}, "polarisation_uC_per_cm2": {"r²SCAN+rVV10": 116.0, "r²SCAN": 116.3, "PBEsol": 114.6, "LDA": 115.6}, "steepest_slope_as_a_field_there_and_back_MV_per_cm": {"r²SCAN+rVV10": [17.5, 16.7], "r²SCAN": [18.6, 17.8], "PBEsol": [13.6, 12.9], "LDA": [13.2, 12.5]}, "reversed_state's_energy_meV_per_formula_unit": {"r²SCAN+rVV10": 8.6, "r²SCAN": 8.3, "PBEsol": 7.3, "LDA": 7.9}, "r²SCAN+rVV10": {"anions'_mean_travel_against_the_cations_A": 1.097, "effective_charge_of_an_anion_over_that_travel_e": -3.0, "images": {"charge_switched_uC_per_cm2": [0.0, 7.7, 18.4, 33.9, 55.7, 84.6, 120.7, 149.3, 177.7, 199.0, 214.0, 224.4, 232.0], "energy_meV_per_formula_unit": [0.0, 8.7, 33.3, 70.5, 106.4, 120.8, 117.6, 122.3, 108.0, 73.9, 39.7, 16.8, 8.6], "largest_force_left_eV_per_A": 0.04}}, "top": {"r²SCAN+rVV10": {"a_A": 3.385, "c_A": 4.364, "c_over_a": 1.289, "mean_u": 0.5292, "least_and_most_buckling_of_a_column_A": [-0.15, -0.09], "volume_per_cation_site_A3": 21.66, "by_element": {"Al": {"coordination": 4.3, "bond_A": 1.95, "bader_charge_e": 2.51}, "Sc": {"coordination": 4.7, "bond_A": 2.101, "bader_charge_e": 1.88}, "Y": {"coordination": 4.8, "bond_A": 2.197, "bader_charge_e": 1.95}, "N": {"coordination": 4.2, "bond_A": 1.982, "bader_charge_e": -2.34}}}, "gap_eV": {"r²SCAN+rVV10": 2.26, "HSE06": 3.1}}}}, "lowest_free_path_found": {"search": "PET-MAD relaxed 10 paths, towards 1 reversed state. The one that was kept, by its r²SCAN+rVV10 top, began as the route by the layered hexagonal structure, taken by single columns. It has 23 high summits in PET-MAD, of which r²SCAN+rVV10 refined 1.", "barrier_meV_per_formula_unit": {"r²SCAN+rVV10": 73.8, "r²SCAN": 71.6, "PBEsol": 66.5, "LDA": 68.9, "HSE06": 70.4}, "r²SCAN+rVV10": {"barrier_eV_per_cell": 3.54, "barrier_over_the_lowest_uniform_one": 0.6, "columns_at_the_top": {"under a fifth of the way": 10, "on their way": 1, "over four fifths of the way": 13}}, "top": {"r²SCAN+rVV10": {"a_A": 3.254, "c_A": 5.008, "c_over_a": 1.539, "mean_u": 0.5178, "least_and_most_buckling_of_a_column_A": [-0.62, 0.64], "volume_per_cation_site_A3": 22.96, "by_element": {"Al": {"coordination": 3.9, "bond_A": 1.901, "bader_charge_e": 2.5}, "Sc": {"coordination": 4.0, "bond_A": 2.075, "bader_charge_e": 1.88}, "Y": {"coordination": 4.0, "bond_A": 2.202, "bader_charge_e": 1.97}, "N": {"coordination": 3.8, "bond_A": 1.933, "bader_charge_e": -2.33}}}, "gap_eV": {"r²SCAN+rVV10": 3.32, "HSE06": 4.18}}}, "changes": {"from": "AlN with Sc on 25% of the cation sites, stress-free", "the barrier to uniform reversal by the layered hexagonal structure, in meV per formula unit": {"r²SCAN+rVV10": 5.4, "r²SCAN": 5.2, "PBEsol": 4.0, "LDA": 4.5, "HSE06": 4.9, "methods_agree_on_the_sign": "yes"}, "the barrier on the lowest free path found, in meV per formula unit": {"r²SCAN+rVV10": -1.4, "r²SCAN": -1.6, "PBEsol": -4.9, "LDA": -4.5, "HSE06": -1.9, "methods_agree_on_the_sign": "too close to tell"}, "the polarisation that reverses by the layered hexagonal structure, in μC/cm²": {"r²SCAN+rVV10": -0.9, "r²SCAN": -1.0, "PBEsol": -1.0, "LDA": -1.0, "methods_agree_on_the_sign": "yes"}}, "r²SCAN+rVV10_structure_at_the_top_by_the_layered_hexagonal_structure": {"cell_A": [[10.156, 0.0, 0.0], [0.0, 11.728, 0.0], [0.0, 0.0, 8.728]], "fractional_positions": {"Al": "0.9963 0.0047 0.9641; 0.1569 0.2506 0.9669; 0.9983 0.1641 0.2167; 0.1656 0.4067 0.2096; 0.9959 0.0032 0.4659; 0.1592 0.2491 0.4626; 0.9966 0.1665 0.7135; 0.1575 0.4122 0.7196; 0.9955 0.4944 0.9528; 0.1622 0.9258 0.2187; 0.9975 0.4921 0.4766; 0.1634 0.7560 0.4675; 0.9949 0.6648 0.7103; 0.1585 0.9207 0.7103; 0.3302 0.1714 0.2140; 0.5000 0.4155 0.2134; 0.5051 0.2499 0.4602; 0.3304 0.4966 0.9627; 0.5067 0.7471 0.9560; 0.5032 0.9197 0.2173; 0.5054 0.7534 0.4733; 0.5073 0.9168 0.7130; 0.8370 0.2489 0.9566; 0.6717 0.1635 0.2240; 0.6712 0.9995 0.4635; 0.8344 0.2457 0.4733; 0.6716 0.1631 0.7080; 0.8333 0.4151 0.7116; 0.6723 0.5046 0.9652; 0.8323 0.7511 0.9516; 0.8367 0.9227 0.2206; 0.6702 0.4992 0.4643; 0.8319 0.7563 0.4780; 0.6738 0.6685 0.7095; 0.8368 0.9203 0.7101", "Sc": "0.1599 0.7549 0.9621; 0.3317 0.9989 0.9682; 0.5077 0.2517 0.9762; 0.3349 0.0001 0.4662; 0.3296 0.1725 0.7180; 0.5088 0.4178 0.7196; 0.3377 0.6680 0.2172; 0.3275 0.4913 0.4670; 0.3327 0.6695 0.7153; 0.6744 0.9969 0.9696; 0.8325 0.4052 0.2195; 0.6655 0.6726 0.2213", "Y": "0.9962 0.6633 0.2218", "N": "0.9987 0.0040 0.2321; 0.1622 0.2454 0.2276; 0.9999 0.1648 0.4819; 0.1527 0.4065 0.4863; 0.9977 0.0043 0.7295; 0.1495 0.2528 0.7346; 0.9956 0.1675 0.9799; 0.1607 0.4160 0.9752; 0.0094 0.4805 0.2385; 0.1729 0.7676 0.2360; 0.9990 0.6633 0.4908; 0.1528 0.9177 0.4798; 0.9969 0.4977 0.7233; 0.1527 0.7583 0.7229; 0.9845 0.6570 0.9631; 0.1527 0.9264 0.9826; 0.3351 0.0048 0.2280; 0.5031 0.2480 0.2326; 0.3318 0.1811 0.4743; 0.5127 0.4118 0.4765; 0.3331 0.9899 0.7261; 0.5150 0.2432 0.7292; 0.3220 0.1765 0.9847; 0.5039 0.4294 0.9826; 0.3296 0.4836 0.2239; 0.5001 0.7639 0.2389; 0.3330 0.6754 0.4791; 0.5141 0.9148 0.4824; 0.3206 0.4914 0.7337; 0.5149 0.7545 0.7242; 0.3431 0.6629 0.9753; 0.5027 0.9045 0.9810; 0.6682 0.0008 0.2347; 0.8353 0.2339 0.2407; 0.6672 0.1638 0.4768; 0.8304 0.4129 0.4863; 0.6715 0.0006 0.7246; 0.8327 0.2477 0.7217; 0.6833 0.1699 0.9873; 0.8336 0.4121 0.9709; 0.6584 0.4961 0.2304; 0.8263 0.7690 0.2442; 0.6685 0.6646 0.4850; 0.8353 0.9220 0.4831; 0.6826 0.5086 0.7320; 0.8338 0.7556 0.7178; 0.6715 0.6694 0.9725; 0.8480 0.9091 0.9797"}}, "run_times": ["one route's r²SCAN+rVV10 relaxations and elastic bands in our DFT code, with starts and steps from PET-MAD (96 atoms): 2,398 s on 8 vCPUs (Intel Xeon).", "a search for paths with PET-MAD, and its r²SCAN+rVV10 saddles in our DFT code, 2 runs (96 atoms): 4,282 to 8,176 s each on 8 vCPUs (AMD EPYC, Intel Xeon).", "r²SCAN+rVV10 single points in our DFT code, with a search for lower electronic states and Bader charges (96 atoms): 1,166 s on 8 vCPUs (Intel Xeon).", "the phases, bands and saddle relaxed again in r²SCAN, in our DFT code, with steps from PET-MAD (96 atoms): 408 s on 8 vCPUs (AMD EPYC).", "r²SCAN single points in our DFT code, with a search for lower electronic states (96 atoms): 427 s on 8 vCPUs (AMD EPYC).", "the phases, bands and saddle relaxed again in PBEsol, in our DFT code, with steps from PET-MAD (96 atoms): 649 s on 8 vCPUs (Intel Xeon).", "PBEsol single points in our DFT code, with a search for lower electronic states (96 atoms): 96 s on 8 vCPUs (Intel Xeon).", "the phases, bands and saddle relaxed again in LDA, in our DFT code, with steps from PET-MAD (96 atoms): 343 s on 8 vCPUs (AMD EPYC).", "LDA single points in our DFT code, with a search for lower electronic states (96 atoms): 56 s on 8 vCPUs (AMD EPYC).", "HSE06 single points in our DFT code, with a search for lower electronic states (96 atoms): 787 s on 16 vCPUs (AMD EPYC).", "r²SCAN+rVV10 single points in our DFT code, with a search for lower electronic states and Berry phases (96 atoms): 636 s on 8 vCPUs (Intel Xeon).", "r²SCAN single points in our DFT code, with a search for lower electronic states and Berry phases (96 atoms): 545 s on 8 vCPUs (Intel Xeon).", "PBEsol single points in our DFT code, with a search for lower electronic states and Berry phases (96 atoms): 94 s on 8 vCPUs (AMD EPYC).", "LDA single points in our DFT code, with a search for lower electronic states and Berry phases (96 atoms): 79 s on 8 vCPUs (AMD EPYC)."]}